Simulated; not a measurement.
{"material": "amorphous Y₀.₈Al₀.₂O₁.₅ on SiGe", "family": "amorphous insulators on silicon, germanium and other cubic channels", "design": {"channel": "SiGe", "host": "Y", "guest": "Al", "share": 0.2, "nitrogen": 0}, "what": "one periodic stack of amorphous Y₀.₈Al₀.₂O₁.₅ and SiGe(001), with two interfaces", "formula": "Al10Y40Ge44O91Si44", "method": "A stack is periodic, with two abrupt interfaces on SiGe(001), and has no native oxide, interlayer, hydrogen or fixed charge. The insulator has just enough extra anions to take the electrons of the faces' cut bonds. The channel is an unstrained, ordered cell of eight atoms, and not a random alloy. The insulator was melted and quenched between the faces by the learned potential PET-MAD, with every mass set to 25 u, under restraints that keep the channel whole, its back bonds free of anions, the anions apart and the film unpolarised. Then r²SCAN relaxed it for up to about eight steps at one k-point, with the channel's inner planes held, and lined up the two sides by the potentials at their atoms. The insulator's edges are medians over 6 cells of the glass alone, which PET-MAD quenched and r²SCAN relaxed. They are from PBE0 with 1/ε∞ of exact exchange, in one snapshot of PET-MAD's zero-point and 300 K vibrations. The channel's edges are HSE06's at r²SCAN's lattice, with the valence edge raised as spin–orbit coupling raises r²SCAN's. The code is our DFT code, but for the channel's lattice and spin–orbit shift and the glass's ε∞, which are VASP's.", "check_against_measurements": {"summary": "This method failed its check, against internal photoemission from one group on 12 channels and photoemission from seven groups on silicon. Between channels, a change in the insulator's conduction edge over the channel's valence edge was 0.68 eV off (root mean square), where 0.5 was allowed and predicting no change gives 0.70. A change of insulator was 0.69 eV off for electrons, against 0.64, and 0.87 for holes, against 0.92. Without silica, both were about twice as far off as predicting no change. Against internal photoemission, the conduction edges of insulators other than silica lay 0.5 eV too low on silicon, on average, and 0.5 eV too high on germanium. Barriers for holes were 0.7 eV too high on average, and Al₂O₃'s and HfO₂'s on silicon 0.9 to 2.3 eV too high. Nine of the alloy channels weren't compared, SiGe among them. The channel's gap, which the barrier for electrons subtracts, is unchecked, as are the density, the permittivity and the bonds.", "properties": {}}, "caveats": ["The potential feels no long-range field, and it sets where the ions near the interface end up, and so the interface's dipole. Melting eight pairs again in r²SCAN moved their mean barriers by up to 0.7 eV, and the standard errors leave that out.", "A stack has a gap if r²SCAN gives it over 0.3 eV at its one k-point. The others are averaged in, and the mean is unsound if they are the majority.", "By our own rule, a cell is partly crystallised if its cations' strongest Bragg peak is over half a perfect crystal's. Glassy ones have 0.15 to 0.4 of it, and some lie between.", "The hybrid's gaps of these glasses can miss those of real films by about 2 eV either way. Silica's is 9.9 eV against a measured 8.9 (Afanas'ev and Stesmans, 2000)."], "this_stack": {"electron_barrier_ev": 2.383, "hole_barrier_ev": 2.831, "r2scan_gap_at_one_k_point_ev": 0.517}, "mean_of_all_stacks": {"electron_barrier_ev": 2.325, "hole_barrier_ev": 2.889, "percent_with_a_gap": 80.0}, "partly_crystallised": false, "strongest_bragg_peak_of_the_cations": 0.321, "mean_atom_of_the_channel_faces": {"bonds_to_insulator_anions": 2.0, "bonds_to_insulator_cations": 0.0, "bonds_along_the_face": 0.0, "share_with_under_four_bonds": 0.125}, "largest_force_left_ev_angstrom": 0.025, "quench_ps": 13.8, "structure_from_learned_potential": {"lattice_angstrom": [[11.106, 0.0, 0.0], [0.0, 11.106, 0.0], [0.0, 0.0, 32.302]], "sites_fractional": [["Si", 0.0175, 0.046, 0.4599], ["Ge", 0.2431, 0.2515, 0.4329], ["Si", 0.0193, 0.509, 0.4289], ["Ge", 0.2184, 0.7336, 0.4271], ["Si", 0.5046, 0.0021, 0.4291], ["Ge", 0.7046, 0.226, 0.4249], ["Si", 0.5204, 0.5251, 0.4348], ["Ge", 0.7208, 0.7476, 0.4274], ["Si", 0.1209, 0.37, 0.3853], ["Ge", 0.3705, 0.1245, 0.3877], ["Si", 0.1019, 0.8888, 0.3901], ["Ge", 0.377, 0.6229, 0.3889], ["Si", 0.6044, 0.3807, 0.3857], ["Ge", 0.8869, 0.1129, 0.3937], ["Si", 0.6088, 0.8753, 0.3822], ["Ge", 0.8783, 0.6281, 0.3894], ["Si", 0.9966, 0.2442, 0.345], ["Ge", 0.2426, 0.9946, 0.3454], ["Si", 0.002, 0.7525, 0.345], ["Ge", 0.2483, 0.498, 0.3444], ["Si", 0.4948, 0.2472, 0.3434], ["Ge", 0.7501, 0.0005, 0.3452], ["Si", 0.495, 0.7445, 0.3425], ["Ge", 0.7472, 0.5003, 0.3457], ["Si", 0.1223, 0.125, 0.3008], ["Ge", 0.3778, 0.375, 0.3008], ["Si", 0.1223, 0.625, 0.3008], ["Ge", 0.3778, 0.875, 0.3008], ["Si", 0.6223, 0.125, 0.3008], ["Ge", 0.8778, 0.375, 0.3008], ["Si", 0.6223, 0.625, 0.3008], ["Ge", 0.8778, 0.875, 0.3008], ["Si", 0.0027, 0.0, 0.2579], ["Ge", 0.2472, 0.25, 0.2579], ["Si", 0.0027, 0.5, 0.2579], ["Ge", 0.2472, 0.75, 0.2579], ["Si", 0.5027, 0.0, 0.2579], ["Ge", 0.7472, 0.25, 0.2579], ["Si", 0.5027, 0.5, 0.2579], ["Ge", 0.7472, 0.75, 0.2579], ["Si", 0.1223, 0.375, 0.2149], ["Ge", 0.3778, 0.125, 0.2149], ["Si", 0.1223, 0.875, 0.2149], ["Ge", 0.3778, 0.625, 0.2149], ["Si", 0.6223, 0.375, 0.2149], ["Ge", 0.8778, 0.125, 0.2149], ["Si", 0.6223, 0.875, 0.2149], ["Ge", 0.8778, 0.625, 0.2149], ["Si", 0.0027, 0.25, 0.1719], ["Ge", 0.2472, 0.0, 0.1719], ["Si", 0.0027, 0.75, 0.1719], ["Ge", 0.2472, 0.5, 0.1719], ["Si", 0.5027, 0.25, 0.1719], ["Ge", 0.7472, 0.0, 0.1719], ["Si", 0.5027, 0.75, 0.1719], ["Ge", 0.7472, 0.5, 0.1719], ["Si", 0.1223, 0.125, 0.1289], ["Ge", 0.3778, 0.375, 0.1289], ["Si", 0.1223, 0.625, 0.1289], ["Ge", 0.3778, 0.875, 0.1289], ["Si", 0.6223, 0.125, 0.1289], ["Ge", 0.8778, 0.375, 0.1289], ["Si", 0.6223, 0.625, 0.1289], ["Ge", 0.8778, 0.875, 0.1289], ["Si", 0.009, 0.9964, 0.0828], ["Ge", 0.249, 0.2499, 0.0838], ["Si", 0.0038, 0.507, 0.0847], ["Ge", 0.2491, 0.7475, 0.0839], ["Si", 0.5047, 0.9999, 0.086], ["Ge", 0.7579, 0.239, 0.0894], ["Si", 0.5009, 0.5046, 0.0849], ["Ge", 0.7498, 0.7515, 0.083], ["Si", 0.1302, 0.3883, 0.0421], ["Ge", 0.3849, 0.1232, 0.042], ["Si", 0.131, 0.8714, 0.0372], ["Ge", 0.3835, 0.6339, 0.0375], ["Si", 0.6287, 0.3643, 0.0521], ["Ge", 0.8916, 0.1331, 0.0418], ["Si", 0.6298, 0.888, 0.041], ["Ge", 0.8899, 0.6376, 0.0378], ["Si", 0.0011, 0.2766, 0.0006], ["Ge", 0.28, 0.9833, 0.994], ["Si", 0.0299, 0.7439, 0.9876], ["Ge", 0.2367, 0.5229, 0.9916], ["Si", 0.5276, 0.2416, 0.0054], ["Ge", 0.7406, 0.0405, 0.9968], ["Si", 0.4963, 0.7826, 0.9978], ["Ge", 0.7736, 0.4657, 0.0112], ["Y", 0.1693, 0.3481, 0.683], ["O", 0.7294, 0.9128, 0.5563], ["O", 0.4109, 0.8867, 0.976], ["O", 0.4274, 0.7023, 0.7977], ["O", 0.0436, 0.3604, 0.8986], ["O", 0.3473, 0.4634, 0.8537], ["O", 0.8753, 0.7104, 0.5457], ["O", 0.9895, 0.8134, 0.9458], ["Y", 0.9226, 0.8807, 0.7805], ["O", 0.0127, 0.8646, 0.7196], ["Y", 0.4874, 0.3209, 0.73], ["Y", 0.4006, 0.6212, 0.7333], ["O", 0.0938, 0.2125, 0.8201], ["Y", 0.2793, 0.5388, 0.5162], ["O", 0.2271, 0.3575, 0.5312], ["Y", 0.1651, 0.5247, 0.8818], ["O", 0.106, 0.9553, 0.8223], ["O", 0.9082, 0.8265, 0.8519], ["O", 0.288, 0.968, 0.5344], ["O", 0.7791, 0.8265, 0.6636], ["O", 0.6983, 0.4826, 0.9633], ["O", 0.7887, 0.3371, 0.8808], ["Y", 0.5749, 0.3736, 0.5302], ["Y", 0.2878, 0.1656, 0.5184], ["O", 0.894, 0.3713, 0.9836], ["Y", 0.8781, 0.8487, 0.6009], ["O", 0.5337, 0.4834, 0.7681], ["Y", 0.6908, 0.0004, 0.6899], ["O", 0.0507, 0.086, 0.89], ["O", 0.1179, 0.6084, 0.4482], ["Y", 0.794, 0.8452, 0.9071], ["O", 0.7509, 0.4668, 0.5366], ["Y", 0.1211, 0.5546, 0.7608], ["O", 0.2466, 0.0144, 0.9421], ["O", 0.7386, 0.8337, 0.473], ["O", 0.9434, 0.656, 0.626], ["O", 0.1745, 0.1721, 0.5766], ["O", 0.2632, 0.7536, 0.4801], ["O", 0.9711, 0.0697, 0.772], ["O", 0.9584, 0.4331, 0.4647], ["Y", 0.8573, 0.1954, 0.6073], ["O", 0.1351, 0.7107, 0.8558], ["O", 0.3899, 0.0415, 0.6198], ["O", 0.5433, 0.5212, 0.8987], ["O", 0.0201, 0.9149, 0.48], ["O", 0.9584, 0.0253, 0.6197], ["O", 0.4576, 0.4696, 0.4753], ["O", 0.4412, 0.5117, 0.5584], ["Y", 0.0588, 0.7525, 0.5207], ["O", 0.6191, 0.0875, 0.4455], ["Y", 0.4466, 0.9986, 0.9025], ["Y", 0.5113, 0.5634, 0.8336], ["O", 0.5652, 0.7166, 0.9607], ["O", 0.2607, 0.9404, 0.7415], ["O", 0.4594, 0.9578, 0.8008], ["Al", 0.63, 0.5983, 0.9341], ["O", 0.8295, 0.1303, 0.7067], ["O", 0.9753, 0.3338, 0.5673], ["Al", 0.1173, 0.219, 0.9123], ["O", 0.6638, 0.3158, 0.7006], ["Y", 0.6375, 0.6723, 0.6624], ["Y", 0.5919, 0.8217, 0.7803], ["Y", 0.7138, 0.1499, 0.8937], ["O", 0.229, 0.7171, 0.751], ["O", 0.6927, 0.0992, 0.6332], ["Y", 0.2867, 0.8382, 0.8066], ["Y", 0.8681, 0.3169, 0.5079], ["Al", 0.1734, 0.8334, 0.7086], ["O", 0.9168, 0.1234, 0.4858], ["O", 0.8516, 0.1296, 0.8394], ["O", 0.6041, 0.6811, 0.5953], ["O", 0.3727, 0.6354, 0.6285], ["O", 0.4735, 0.2005, 0.5326], ["Y", 0.1679, 0.6547, 0.6118], ["Y", 0.1326, 0.9025, 0.8946], ["Y", 0.267, 0.3082, 0.8247], ["Y", 0.5473, 0.1195, 0.5902], ["O", 0.1419, 0.7023, 0.6775], ["O", 0.1858, 0.9461, 0.6648], ["Al", 0.0071, 0.0847, 0.8366], ["O", 0.4397, 0.9361, 0.4669], ["O", 0.1169, 0.6307, 0.9737], ["Y", 0.8629, 0.4692, 0.9185], ["Y", 0.8985, 0.5268, 0.5777], ["O", 0.3492, 0.1903, 0.7754], ["Al", 0.4793, 0.0906, 0.7734], ["O", 0.5091, 0.0628, 0.7189], ["O", 0.996, 0.2559, 0.6595], ["O", 0.165, 0.1644, 0.7084], ["O", 0.451, 0.3286, 0.977], ["O", 0.764, 0.6558, 0.9138], ["Y", 0.6811, 0.7289, 0.5314], ["Y", 0.3387, 0.0745, 0.6831], ["Y", 0.4231, 0.3576, 0.9128], ["O", 0.6346, 0.9523, 0.8872], ["Y", 0.3989, 0.4366, 0.6229], ["O", 0.4862, 0.7725, 0.5324], ["O", 0.5588, 0.3189, 0.6057], ["O", 0.2843, 0.4567, 0.7333], ["O", 0.5204, 0.1849, 0.8939], ["Y", 0.9476, 0.3513, 0.835], ["O", 0.9511, 0.5501, 0.8639], ["O", 0.6224, 0.6259, 0.4487], ["O", 0.8429, 0.3578, 0.7737], ["O", 0.0868, 0.5714, 0.5499], ["O", 0.2871, 0.6998, 0.5578], ["O", 0.778, 0.5761, 0.7043], ["Y", 0.9434, 0.6845, 0.69], ["Al", 0.9807, 0.6876, 0.8398], ["Y", 0.1957, 0.9857, 0.5961], ["O", 0.2725, 0.4829, 0.9403], ["O", 0.6271, 0.1547, 0.9813], ["O", 0.2615, 0.2486, 0.8899], ["O", 0.6993, 0.2956, 0.4738], ["O", 0.7469, 0.1822, 0.549], ["O", 0.7409, 0.9437, 0.7619], ["O", 0.7919, 0.3902, 0.6325], ["Al", 0.135, 0.3286, 0.575], ["O", 0.963, 0.6743, 0.7842], ["Al", 0.4432, 0.6727, 0.5777], ["O", 0.5904, 0.1997, 0.7817], ["Y", 0.7806, 0.1559, 0.7733], ["Y", 0.7317, 0.5255, 0.7654], ["Al", 0.3666, 0.8518, 0.5089], ["Y", 0.1681, 0.09, 0.7692], ["Y", 0.7458, 0.0287, 0.5046], ["O", 0.5485, 0.7498, 0.7174], ["O", 0.3661, 0.2824, 0.6742], ["O", 0.1259, 0.4484, 0.8168], ["Y", 0.8667, 0.3533, 0.697], ["O", 0.0229, 0.4783, 0.7089], ["O", 0.3152, 0.8928, 0.8715], ["O", 0.0782, 0.8291, 0.581], ["O", 0.5425, 0.4906, 0.6677], ["Al", 0.6421, 0.3723, 0.6497], ["O", 0.0801, 0.2138, 0.9656], ["O", 0.6756, 0.6619, 0.8083], ["O", 0.7945, 0.019, 0.946], ["O", 0.144, 0.122, 0.4577], ["Y", 0.008, 0.0607, 0.6844], ["O", 0.1918, 0.4223, 0.6176]]}, "structure_after_r2scan": {"lattice_angstrom": [[11.106, 0.0, 0.0], [0.0, 11.106, 0.0], [0.0, 0.0, 32.302]], "sites_fractional": [["Si", 0.0131, 0.0443, 0.4632], ["Ge", 0.2401, 0.2543, 0.4361], ["Si", 0.0183, 0.5061, 0.4296], ["Ge", 0.2186, 0.728, 0.4292], ["Si", 0.5015, 0.001, 0.4282], ["Ge", 0.7044, 0.2222, 0.4252], ["Si", 0.5223, 0.5226, 0.4366], ["Ge", 0.718, 0.7499, 0.4287], ["Si", 0.1199, 0.3682, 0.3865], ["Ge", 0.3676, 0.1287, 0.3895], ["Si", 0.1148, 0.8747, 0.386], ["Ge", 0.3771, 0.6192, 0.3887], ["Si", 0.6075, 0.3807, 0.3857], ["Ge", 0.8887, 0.1101, 0.3932], ["Si", 0.6072, 0.873, 0.3826], ["Ge", 0.8754, 0.628, 0.3919], ["Si", 0.9971, 0.2447, 0.3452], ["Ge", 0.246, 0.9996, 0.3453], ["Si", 0.9963, 0.7479, 0.3448], ["Ge", 0.2456, 0.4952, 0.3446], ["Si", 0.4941, 0.247, 0.3441], ["Ge", 0.7491, 0.9986, 0.3456], ["Si", 0.4941, 0.7438, 0.3426], ["Ge", 0.7479, 0.5012, 0.3458], ["Si", 0.1223, 0.125, 0.3008], ["Ge", 0.3778, 0.375, 0.3008], ["Si", 0.1223, 0.625, 0.3008], ["Ge", 0.3778, 0.875, 0.3008], ["Si", 0.6223, 0.125, 0.3008], ["Ge", 0.8778, 0.375, 0.3008], ["Si", 0.6223, 0.625, 0.3008], ["Ge", 0.8778, 0.875, 0.3008], ["Si", 0.0027, 0.0, 0.2579], ["Ge", 0.2472, 0.25, 0.2579], ["Si", 0.0027, 0.5, 0.2579], ["Ge", 0.2472, 0.75, 0.2579], ["Si", 0.5027, 0.0, 0.2579], ["Ge", 0.7472, 0.25, 0.2579], ["Si", 0.5027, 0.5, 0.2579], ["Ge", 0.7472, 0.75, 0.2579], ["Si", 0.1223, 0.375, 0.2149], ["Ge", 0.3778, 0.125, 0.2149], ["Si", 0.1223, 0.875, 0.2149], ["Ge", 0.3778, 0.625, 0.2149], ["Si", 0.6223, 0.375, 0.2149], ["Ge", 0.8778, 0.125, 0.2149], ["Si", 0.6223, 0.875, 0.2149], ["Ge", 0.8778, 0.625, 0.2149], ["Si", 0.0027, 0.25, 0.1719], ["Ge", 0.2472, 0.0, 0.1719], ["Si", 0.0027, 0.75, 0.1719], ["Ge", 0.2472, 0.5, 0.1719], ["Si", 0.5027, 0.25, 0.1719], ["Ge", 0.7472, 0.0, 0.1719], ["Si", 0.5027, 0.75, 0.1719], ["Ge", 0.7472, 0.5, 0.1719], ["Si", 0.1223, 0.125, 0.1289], ["Ge", 0.3778, 0.375, 0.1289], ["Si", 0.1223, 0.625, 0.1289], ["Ge", 0.3778, 0.875, 0.1289], ["Si", 0.6223, 0.125, 0.1289], ["Ge", 0.8778, 0.375, 0.1289], ["Si", 0.6223, 0.625, 0.1289], ["Ge", 0.8778, 0.875, 0.1289], ["Si", 0.0069, 0.9973, 0.0837], ["Ge", 0.2482, 0.2504, 0.0845], ["Si", 0.0029, 0.5072, 0.0851], ["Ge", 0.249, 0.7468, 0.0842], ["Si", 0.5022, 0.0009, 0.0864], ["Ge", 0.7568, 0.2401, 0.0901], ["Si", 0.5, 0.5043, 0.0856], ["Ge", 0.7494, 0.7516, 0.0839], ["Si", 0.1278, 0.3864, 0.043], ["Ge", 0.3817, 0.1245, 0.0422], ["Si", 0.1277, 0.8715, 0.0386], ["Ge", 0.3827, 0.6305, 0.0377], ["Si", 0.6267, 0.3645, 0.0529], ["Ge", 0.8884, 0.1325, 0.0425], ["Si", 0.6278, 0.8862, 0.0423], ["Ge", 0.8869, 0.6369, 0.0382], ["Si", 0.9966, 0.2767, 0.002], ["Ge", 0.2766, 0.9812, 0.9959], ["Si", 0.0278, 0.7428, 0.9899], ["Ge", 0.2326, 0.5206, 0.9935], ["Si", 0.5261, 0.2426, 0.0065], ["Ge", 0.7363, 0.0386, 0.999], ["Si", 0.4948, 0.7813, 0.9997], ["Ge", 0.7698, 0.4665, 0.0123], ["Y", 0.1619, 0.3391, 0.6845], ["O", 0.7187, 0.9162, 0.5575], ["O", 0.4079, 0.8859, 0.9792], ["O", 0.4223, 0.6922, 0.7999], ["O", 0.0325, 0.3553, 0.9001], ["O", 0.3417, 0.4547, 0.8549], ["O", 0.8687, 0.7103, 0.5464], ["O", 0.9853, 0.809, 0.9478], ["Y", 0.9117, 0.8684, 0.7815], ["O", 0.0058, 0.8601, 0.7209], ["Y", 0.4714, 0.3074, 0.7322], ["Y", 0.3919, 0.6102, 0.7353], ["O", 0.0853, 0.2073, 0.8214], ["Y", 0.2792, 0.5319, 0.5177], ["O", 0.2275, 0.3533, 0.5349], ["Y", 0.1586, 0.517, 0.8832], ["O", 0.111, 0.951, 0.8257], ["O", 0.9047, 0.8233, 0.853], ["O", 0.284, 0.9639, 0.5352], ["O", 0.7726, 0.8225, 0.6648], ["O", 0.6928, 0.4848, 0.965], ["O", 0.7774, 0.338, 0.8831], ["Y", 0.5759, 0.3647, 0.534], ["Y", 0.2867, 0.1621, 0.5204], ["O", 0.8895, 0.3715, 0.9853], ["Y", 0.8705, 0.8452, 0.6016], ["O", 0.5136, 0.4687, 0.7699], ["Y", 0.6863, 0.9952, 0.6926], ["O", 0.0431, 0.0804, 0.8917], ["O", 0.1175, 0.6061, 0.4491], ["Y", 0.792, 0.8433, 0.9088], ["O", 0.7505, 0.4578, 0.5374], ["Y", 0.1127, 0.5475, 0.7617], ["O", 0.2445, 0.0102, 0.9439], ["O", 0.7312, 0.8377, 0.4742], ["O", 0.937, 0.6525, 0.6266], ["O", 0.1732, 0.1671, 0.5791], ["O", 0.2621, 0.753, 0.4813], ["O", 0.9592, 0.0554, 0.7802], ["O", 0.9599, 0.431, 0.4663], ["Y", 0.8521, 0.1941, 0.6083], ["O", 0.1324, 0.706, 0.8593], ["O", 0.3865, 0.031, 0.6222], ["O", 0.5333, 0.52, 0.901], ["O", 0.0244, 0.9076, 0.4772], ["O", 0.9512, 0.0199, 0.6193], ["O", 0.4613, 0.4664, 0.4772], ["O", 0.4404, 0.5053, 0.5605], ["Y", 0.0562, 0.7493, 0.5221], ["O", 0.6175, 0.086, 0.4436], ["Y", 0.4447, 0.9914, 0.9055], ["Y", 0.5063, 0.5528, 0.835], ["O", 0.5622, 0.7191, 0.9615], ["O", 0.2531, 0.9328, 0.7425], ["O", 0.4548, 0.945, 0.8013], ["Al", 0.6236, 0.5983, 0.9349], ["O", 0.8286, 0.1227, 0.7108], ["O", 0.9729, 0.3297, 0.5688], ["Al", 0.1072, 0.2152, 0.9133], ["O", 0.6559, 0.3175, 0.7058], ["Y", 0.6287, 0.6679, 0.6633], ["Y", 0.5852, 0.8071, 0.7808], ["Y", 0.707, 0.1481, 0.8967], ["O", 0.2247, 0.7092, 0.7526], ["O", 0.6901, 0.0972, 0.6366], ["Y", 0.2824, 0.8309, 0.8088], ["Y", 0.8687, 0.314, 0.5092], ["Al", 0.1663, 0.8242, 0.7105], ["O", 0.9102, 0.1133, 0.4904], ["O", 0.8446, 0.1336, 0.8433], ["O", 0.5986, 0.68, 0.5959], ["O", 0.3678, 0.6304, 0.63], ["O", 0.4733, 0.1903, 0.5349], ["Y", 0.1618, 0.649, 0.6136], ["Y", 0.1321, 0.8989, 0.8959], ["Y", 0.2584, 0.3017, 0.8255], ["Y", 0.5441, 0.1121, 0.5937], ["O", 0.1334, 0.6922, 0.68], ["O", 0.1789, 0.9357, 0.6654], ["Al", 0.9986, 0.0778, 0.8381], ["O", 0.4405, 0.9388, 0.4679], ["O", 0.1174, 0.6317, 0.9769], ["Y", 0.8561, 0.4686, 0.9198], ["Y", 0.8962, 0.5262, 0.5775], ["O", 0.3408, 0.1778, 0.7766], ["Al", 0.4723, 0.0792, 0.7751], ["O", 0.5021, 0.0576, 0.7201], ["O", 0.9904, 0.2457, 0.66], ["O", 0.1546, 0.1544, 0.7102], ["O", 0.4491, 0.3291, 0.9781], ["O", 0.7566, 0.6546, 0.9137], ["Y", 0.6738, 0.7339, 0.5322], ["Y", 0.3301, 0.064, 0.6853], ["Y", 0.415, 0.3529, 0.914], ["O", 0.6325, 0.9498, 0.8894], ["Y", 0.3927, 0.4313, 0.6245], ["O", 0.4778, 0.769, 0.5334], ["O", 0.5521, 0.312, 0.6092], ["O", 0.2745, 0.4458, 0.7343], ["O", 0.5133, 0.1795, 0.8972], ["Y", 0.9377, 0.3466, 0.8369], ["O", 0.9485, 0.5472, 0.8662], ["O", 0.6218, 0.6257, 0.4498], ["O", 0.8343, 0.3473, 0.7752], ["O", 0.0791, 0.5687, 0.5508], ["O", 0.281, 0.6877, 0.5595], ["O", 0.7689, 0.5722, 0.7042], ["Y", 0.9337, 0.6779, 0.6906], ["Al", 0.9795, 0.6842, 0.8421], ["Y", 0.194, 0.9792, 0.5971], ["O", 0.2643, 0.4774, 0.9424], ["O", 0.6245, 0.1535, 0.9829], ["O", 0.2509, 0.2475, 0.8912], ["O", 0.7011, 0.2808, 0.4754], ["O", 0.7367, 0.1864, 0.5515], ["O", 0.7313, 0.9338, 0.7628], ["O", 0.7847, 0.3787, 0.6359], ["Al", 0.1318, 0.3227, 0.5775], ["O", 0.9672, 0.6718, 0.7869], ["Al", 0.438, 0.6668, 0.579], ["O", 0.5815, 0.1888, 0.7843], ["Y", 0.7723, 0.1474, 0.7774], ["Y", 0.7091, 0.5012, 0.7616], ["Al", 0.3657, 0.8534, 0.5083], ["Y", 0.1579, 0.08, 0.7711], ["Y", 0.7279, 0.0371, 0.5062], ["O", 0.5383, 0.7383, 0.7187], ["O", 0.357, 0.2728, 0.6755], ["O", 0.1187, 0.4426, 0.8181], ["Y", 0.8625, 0.3386, 0.6993], ["O", 0.0141, 0.4667, 0.7107], ["O", 0.3158, 0.8855, 0.874], ["O", 0.0738, 0.8241, 0.5823], ["O", 0.5353, 0.4858, 0.6694], ["Al", 0.6352, 0.3666, 0.6533], ["O", 0.0727, 0.2114, 0.9668], ["O", 0.6696, 0.642, 0.8054], ["O", 0.7903, 0.0159, 0.9485], ["O", 0.1373, 0.1232, 0.4608], ["Y", 0.0025, 0.0501, 0.6832], ["O", 0.1849, 0.4182, 0.6197]]}, "definitions": "The barrier for holes is the channel's valence edge less the insulator's, and that for electrons is the insulator's conduction edge less the channel's. By our own rule, the glass's valence edge passes over one filled level for every 20 anions, which in oxides usually puts it 0.2 to 0.7 eV under the highest, and with nitrogen can put it further. Its conduction edge passes over up to as many empty levels that are spread over fewer than ten atoms.", "run_times": ["r²SCAN and HSE06 on the channel's crystal in our DFT code (8 atoms): 40 s on 16 vCPUs (AMD EPYC).", "melt, quench and vibrations of the glass with PET-MAD, 6 runs (100 atoms): 1,628 to 1,835 s each on 4 vCPUs (AMD EPYC, Intel Xeon).", "r²SCAN relaxation of the glass in our DFT code, 6 runs (100 atoms): 88 to 340 s each on 16 vCPUs (AMD EPYC, Intel Xeon).", "levels of the glass in our DFT code, once with HSE06 and twice with dielectric-dependent PBE0, 6 runs (100 atoms): 212 to 380 s each on 16 vCPUs (AMD EPYC, Intel Xeon).", "melt and quench of the insulator on the channel with PET-MAD, 10 runs (229 atoms): 735 to 2,636 s each on 16 vCPUs (AMD EPYC, Intel Xeon).", "r²SCAN relaxation of the stack in our DFT code, 10 runs (229 atoms): 164 to 574 s each on 16 vCPUs (AMD EPYC, Intel Xeon)."]}